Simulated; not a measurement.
{"formula": "Y2CuZn5", "space_group": "Cmcm", "property": "electric field gradients and quadrupole couplings", "method": {"name": "r²SCAN", "program": "dft", "known_error": "In our tests on 74 crystals, 83 quadrupole couplings of various elements lay typically 10% from the measured ones, and within 25% four times in five, though small ones can be far off."}, "notes": ["The gradients are for atoms at rest. Vzz is the tensor's principal value of largest size. A coupling is the size of eQVzz/h, for the isotope's tabulated quadrupole moment Q (Stone, IAEA, INDC(NDS)-0833, 2021). A site's number counts its element's sites in the structure's order."], "caution": "Some of these results are doubtful; see the notes after them.", "values": {"sites": {"Y1": {"Vzz_1e21_V_per_m2": -5.96, "asymmetry": 0.85}, "Y2": {"Vzz_1e21_V_per_m2": -3.62, "asymmetry": 0.14}, "Cu": {"Vzz_1e21_V_per_m2": 4.18, "asymmetry": 0.11, "Vzz_axis": "along a", "isotope": "63Cu", "quadrupole_coupling_size_MHz": 22.2, "highest_NQR_line_MHz": 11.1}, "Zn1": {"Vzz_1e21_V_per_m2": 3.8, "asymmetry": 0.42, "isotope": "67Zn", "quadrupole_coupling_size_MHz": 11.2, "highest_NQR_line_MHz": 3.25}, "Zn2": {"Vzz_1e21_V_per_m2": 4.11, "asymmetry": 0.47, "isotope": "67Zn", "quadrupole_coupling_size_MHz": 12.1, "highest_NQR_line_MHz": 3.5}, "Zn3": {"Vzz_1e21_V_per_m2": 3.63, "asymmetry": 0.28, "isotope": "67Zn", "quadrupole_coupling_size_MHz": 10.7, "highest_NQR_line_MHz": 3.17}}}, "structure": {"cell": {"a": 4.212, "b": 15.777, "c": 8.763}, "sites": [["Y", "4a", 0, 0, 0], ["Y", "4c", 0, 0.1957, 0.25], ["Cu", "4c", 0, 0.5544, 0.25], ["Zn", "4c", 0, 0.4009, 0.25], ["Zn", "8f", 0, 0.188, 0.6071], ["Zn", "8f", 0, 0.353, 0.5238]], "relaxed_in": "r²SCAN", "starting_structure": "a calculated one from the Alexandria database"}, "ground_state": {"method": "r²SCAN", "program": "dft", "energy_above_hull_meV_per_atom": 57, "magnetic_order": "none"}, "notes_on_the_results": {"notes": ["By Löwdin's projections, Cu's d orbitals hold 9.75 electrons, and dxy + dx²−y² − (dxz + dyz)/2 − dz² is 0.00, with z along the axis of Vzz. These counts move charge from anions to cations, so they compare only between sites with like neighbours, and to about 0.03 electron. A positive imbalance makes Vzz more positive, but uneven p orbitals, which aren't counted, often outweigh it.", "At Y1, Y2, Zn1, Zn2 and Zn3, a coarser mesh of k-points may change the gradient by up to a quarter, or by 0.04 × 10²¹ V/m² where it is small.", "Where the asymmetry is near 1, Vzz's sign and axis say little."]}, "run_times": {"this_property": ["r²SCAN single point with electric field gradients, 2 runs (16 atoms): 34 s (288 k-points) and 53 s (640 k-points) on 16 vCPUs (Intel Xeon).", "r²SCAN single point (16 atoms, 288 k-points): 43 s on 16 vCPUs (Intel Xeon).", "Together these used 35 vCPU-minutes."]}}